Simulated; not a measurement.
{"formula": "KMgAlF6", "space_group": "Imma", "property": "relaxed structure and formation energy", "method": {"name": "r²SCAN", "program": "dft", "known_error": "On oxides and halides in our tests, it missed measured formation enthalpies by 0.07 eV per atom and volumes by 1% on average. Its competing phases and elements may have used any of our builds. Put on one zero, their energies agreed within 0.13 meV per atom in nine of ten, but about one magnetic run in fifty ended in another state."}, "notes": ["A learned potential took the relaxation's first steps, and DFT finished it. No distortion of lower symmetry was looked for, except any that an order of spins or orbitals brings, so the crystal may be unstable against one.", "The hull is built from a list of measured and predicted phases of these elements, in the same method. Most of those were relaxed by a learned potential and then loosely by DFT, which in a few left the potential's cell as it was.", "A label such as F1 counts that element's sites, in the structure's order.", "The formation energy is relative to bcc K, hcp Mg, fcc Al and F₂ molecules.", "The gap of a halide in r²SCAN is typically 25 to 35% too narrow, by our tests."], "values": {"formation_energy_eV_per_atom": -3.711, "energy_above_hull_meV_per_atom": 10, "cohesive_energy_eV_per_atom": 4.98, "band_gap_eV": 7.4, "gap_is_direct": false, "least_direct_gap_eV": 7.61, "density_g_per_cm3": 2.78, "volume_Å3_per_atom": 13.57, "magnetic_order": "none", "dimensions_of_bonding": 3, "is_polar": false, "nearest_neighbours_Å": {"Al–F": 1.79, "Mg–F": 1.95, "K–F": 2.74}, "neighbours": {"K": "6 F (1 at 2.74, 4 at 3.04 and 1 at 3.36 Å) [12 more F at 3.53 to 3.58 Å]", "Mg": "6 F (2 at 1.95 and 4 at 1.98 Å) [MgF₆ octahedron, angles 86 to 94°]", "Al": "6 F (4 at 1.79 and 2 at 1.82 Å) [AlF₆ octahedron]", "F1": "2 Al at 1.82 Å (148° apart) and 1 K at 3.36 Å", "F2": "2 Mg at 1.95 Å (129° apart) and 1 K at 2.74 Å", "F3": "1 Al at 1.79 Å, 1 Mg at 1.98 Å and 1 K at 3.04 Å"}, "shortest_distances_of_other_pairs_Å": {"Al–Al": 3.49, "Mg–Al": 3.51, "Mg–Mg": 3.53, "K–Mg": 3.98}, "lowest_mixture_of_other_formulas": [{"formula": "KAlF4", "space_group": "P2_1/m", "share_of_atoms": 0.667, "formation_energy_eV_per_atom": -3.653, "structure_is_from": "the Materials Project"}, {"formula": "MgF2", "space_group": "P4_2/mnm", "share_of_atoms": 0.333, "formation_energy_eV_per_atom": -3.835, "structure_is_from": "the Materials Project"}], "energy_above_that_mixture_meV_per_atom": 2}, "structure": {"cell": {"a": 6.983, "b": 7.051, "c": 9.922}, "sites": [["K", "4e", 0, 0.25, 0.6398], ["Mg", "4a", 0, 0, 0], ["Al", "4c", 0.25, 0.25, 0.25], ["F", "4e", 0, 0.25, 0.3011], ["F", "4e", 0, 0.25, 0.9161], ["F", "16j", 0.2072, 0.069, 0.1275]], "relaxed_in": "r²SCAN", "before_relaxation": {"source": "a calculated one from the Alexandria database", "space_group": "Imma", "cell": {"a": 7.089, "b": 7.152, "c": 10.055}, "sites": [["K", "4e", 0, 0.25, 0.6389], ["Mg", "4a", 0, 0, 0], ["Al", "4c", 0.25, 0.25, 0.25], ["F", "4e", 0, 0.25, 0.301], ["F", "4e", 0, 0.25, 0.9156], ["F", "16j", 0.2076, 0.0694, 0.1275]]}}, "notes_on_the_results": {"notes": ["Through its 6 F, Mg shares corners with 2 Mg (Mg–F–Mg 129°) and 4 Al. Through its 6 F, Al shares corners with 4 Mg and 2 Al (Al–F–Al 148°). That count leaves out K.", "The crystal lies 10 meV per atom above another structure of this formula, one built by analogy with a form of KCuAlF₆, in space group Pnma. That structure has a formation energy of −3.721 eV per atom and 12.8 Å³ per atom, and is listed with 36 atoms in its primitive cell. On its own mesh of k-points, that structure's gap is 7.8 eV in r²SCAN.", "No moments survive from a start with parallel spins.", "The band gap is indirect, from a point near k = (0, 0.6, 0) to Γ. The least direct gap lies at Γ. Here k is in the reciprocal axes of the conventional cell."]}, "run_times": {"relaxation_and_ground_state": ["The learned potential PET-MAD, first guess at the structure, which DFT may not use (18 atoms): 11 s on 4 vCPUs (Intel Xeon).", "r²SCAN single point, 2 runs (18 atoms): 8 s (48 k-points, spin-polarised) and 11 s (180 k-points) on 4 vCPUs (AMD EPYC).", "r²SCAN relaxation (18 atoms, 48 k-points, 5 steps): 19 s on 4 vCPUs (Intel Xeon).", "r²SCAN single point with band energies (18 atoms, 48 k-points, bands at 52 k-points): 6 s on 16 vCPUs (AMD EPYC).", "r²SCAN single point with band energies, 2 runs (18 atoms, 48 k-points): 7 s (bands at 7 k-points) and 24 s (bands at 11 k-points) on 4 vCPUs.", "Together these used 6.9 vCPU-minutes."]}}